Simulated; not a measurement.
{"formula": "AgSbO3", "space_group": "Fd-3m", "property": "relaxed structure and ground state", "method": {"name": "r²SCAN+rVV10", "program": "dft", "spin_orbit_shift_from": {"band gap": "r²SCAN+rVV10+SOC", "formation energy": "r²SCAN+rVV10+SOC"}, "in_general": "The crystal is relaxed with density functional theory in a plane-wave PAW code, using r²SCAN+rVV10, with spin. That is r²SCAN, a meta-GGA functional, with the nonlocal rVV10 term for dispersion forces. DFT starts from a learned potential's guess (PET-MAD or PET-OMat) where that lies near the starting structure, and from the starting structure too where the guess goes far. A few collinear magnetic orders are tried wherever a moment survives, and the relaxation keeps the starting symmetry unless such an order lowers it. All this is at 0 K, for perfectly ordered crystals, without zero-point energy, spin–orbit coupling or a Hubbard U."}, "values": {"volume_Å3_per_atom": 13.47, "density_g_per_cm3": 6.85, "formation_energy_eV_per_atom": -1.195, "cohesive_energy_eV_per_atom": 4.1, "band_gap_eV": 0.95, "least_direct_gap_eV": 0.95, "formation_energy_with_spin_orbit_eV_per_atom": -1.185, "band_gap_with_spin_orbit_eV": 0.82, "magnetic_order": "none"}, "structure": {"origin_choice": 2, "cell": {"a": 10.251}, "sites": [["Ag", "16c", 0, 0, 0], ["Sb", "16d", 0.5, 0.5, 0.5], ["O", "48f", 0.4252, 0.125, 0.125]], "relaxed_in": "r²SCAN+rVV10", "starting_structure": "a measured one from the Crystallography Open Database", "before_relaxation": {"space_group": "Fd-3m", "origin_choice": 2, "cell": {"a": 10.244}, "sites": [["Ag", "16c", 0, 0, 0], ["Sb", "16d", 0.5, 0.5, 0.5], ["O", "48f", 0.426, 0.125, 0.125]]}}, "measured": ["Measured at 298 K: a = 10.244 Å (Laurita et al., Inorganic Chemistry, 2013; COD 4336321). The relaxed volume is 0.2% larger. In the measured cell, the relaxed fractional coordinates put every atom within 0.01 Å of its measured place."], "notes_on_the_results": {"notes": ["Relaxed AgSbO₃: space group Fd-3m, 20 atoms in the primitive cell, 13.47 Å³ per atom, 6.85 g/cm³", "Neighbours: Ag has 6 O at 2.55 Å. Sb has 6 O at 1.97 Å [SbO₆ octahedron, angles 85 to 95°]. O has 2 Sb at 1.97 Å (134° apart) and 2 Ag at 2.55 Å. The shortest Ag–Ag distance is 3.62 Å, Ag–Sb 3.62 Å and Sb–Sb 3.62 Å.", "Formation energy: −1.195 eV per atom, from fcc Ag (space group Fm-3m), rhombohedral Sb (space group R-3m) and O₂ molecules.", "Magnetism: no moments. No lower state came from starting with parallel or opposed spins.", "Band gap (r²SCAN+rVV10): 0.95 eV, direct, at Γ.", "Band gap in r²SCAN+rVV10, with spin–orbit coupling: 0.82 eV, against 0.95 eV without it. With it the gap is direct, or nearly so.", "In r²SCAN+rVV10 the coupling raises the formation energy by 0.010 eV per atom, to −1.185."]}, "run_times": {"this_calculation": ["r²SCAN+rVV10 single point, 5 runs (20 atoms): from 8 s (4×4×4 k-mesh, light settings) to 21 s (4×4×4 k-mesh, spin-polarised) on 4 vCPUs (AMD EPYC), summing to 69 s.", "r²SCAN+rVV10 single point (20 atoms, 4×4×4 k-mesh, spin-polarised, light settings): 24 s on 16 vCPUs (AMD EPYC).", "r²SCAN+rVV10 relaxation (20 atoms, 4×4×4 k-mesh, 6 steps): 5 s on 16 vCPUs (AMD EPYC).", "r²SCAN+rVV10 single point with band energies (20 atoms, 5×5×5 k-mesh, bands at 32 k-points): 8 s on 16 vCPUs (Intel Xeon).", "r²SCAN+rVV10 single point with band energies (20 atoms, 5×5×5 k-mesh, bands at 12 k-points): 10 s on 4 vCPUs (AMD EPYC).", "r²SCAN+rVV10+SOC single point with band energies, 2 runs (20 atoms, 4×4×4 k-mesh): 8 s (bands at 6 k-points) and 26 s (with a search for the band edges over many further k-points) on 16 vCPUs.", "Together these used 24 vCPU-minutes."]}}